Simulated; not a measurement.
{"formula": "Sc4C2BiSb", "space_group": "P-6m2", "property": "Mössbauer parameters", "of": {"nucleus": "121Sb"}, "method": {"name": "r²SCAN", "program": "dft", "known_error": "In our tests its isomer shifts missed 16 measured ones by 0.5 mm/s on average, and its quadrupole couplings missed 83 measured ones of various elements, three of them Sb's, by 10% in the median."}, "notes": ["The parameters are for atoms at rest. Velocities are for the γ ray of 37.13 keV. The coupling is eQVzz, for the ground level's tabulated quadrupole moment Q of −543 mb (Stone, IAEA, INDC(NDS)-0833, 2021).", "The isomer shift is against InSb, from the density at the nucleus by a straight line that is fitted to the measured shifts of 16 sites. In our tests that line put InSb itself at +0.47 mm/s, and not at zero. How well it ranks similar crystals hasn't been tested.", "Spin–orbit coupling is left out, which can move the gradients at and beside Bi and Sb. In our tests it moved some heavy elements' by next to nothing, and Bi's in Bi₂Se₃ by over half."], "structure": {"cell": {"a": 3.437, "c": 14.392}, "sites": [["Sc", "2g", 0, 0, 0.338], ["Sc", "2h", "1/3", "2/3", 0.173], ["C", "2i", "2/3", "1/3", 0.2537], ["Bi", "1a", 0, 0, 0], ["Sb", "1d", "1/3", "2/3", 0.5]], "relaxed_in": "r²SCAN", "starting_structure": "a calculated one from the Open Quantum Materials Database"}, "values": {"sites": {"Sb": {"isomer_shift_mm_per_s": -0.55, "quadrupole_coupling_mm_per_s": 14.87, "Vzz_1e21_V_per_m2": -33.9, "asymmetry": 0, "Vzz_axis": "along c"}}}, "ground_state": {"method": "r²SCAN", "program": "dft", "energy_above_hull_meV_per_atom": 2, "magnetic_order": "none"}, "notes_on_the_results": {"notes": ["By Löwdin's projections, Sb's valence shell holds 1.68 s and 3.70 p electrons, of which the p orbital along the axis of Vzz holds 1.47 electrons, and the two across it 1.11 each on average. These counts move charge from anions to cations, so they compare only between sites with like neighbours, and to about 0.03 electron. In our tests such counts followed large changes of a gradient, but not always those of about 10%. In a few test crystals an s electron was worth about −19 mm/s of shift, and a p electron +1."]}, "run_times": {"this_property": ["r²SCAN single point with electric field gradients (8 atoms, 3,456 k-points): 14 s on 16 vCPUs (AMD EPYC).", "r²SCAN single point with electric field gradients (8 atoms, 1,805 k-points): 28 s on 4 vCPUs (AMD EPYC).", "r²SCAN single point (8 atoms, 784 k-points): 26 s on 4 vCPUs (AMD EPYC).", "Together these used 7.3 vCPU-minutes."]}}